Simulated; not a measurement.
{"formula": "Na2Ca(SO4)2", "space_group": "C2/c", "property": "band gap", "method": {"name": "HSE06, without phonons or spin–orbit coupling, but for the values that name the coupling", "program": "dft"}, "notes": ["Coordinates of k are in the reciprocal axes of the conventional cell."], "values": {"band_gap_eV": 7.61, "gap_type": "indirect", "valence_top_at": "zone-boundary point k = (0.5, 0.5, −0.5)", "conduction_bottom_at": "Γ", "least_direct_gap_eV": 7.75, "least_direct_gap_at": "Γ", "band_gap_with_spin_orbit_eV": 7.61}, "structure": {"cell": {"a": 10.04, "b": 8.278, "c": 8.473, "beta": 111.32}, "sites": [["Na", "8f", 0.1402, 0.0526, 0.4353], ["Ca", "4e", 0, 0.5604, 0.25], ["S", "8f", 0.1852, 0.285, 0.1891], ["O", "8f", 0.1134, 0.128, 0.1331], ["O", "8f", 0.1241, 0.4139, 0.0615], ["O", "8f", 0.1597, 0.2278, 0.7748], ["O", "8f", 0.1616, 0.3354, 0.3455]], "relaxed_in": "r²SCAN", "starting_structure": "a measured one from the Crystallography Open Database"}, "ground_state": {"method": "r²SCAN", "program": "dft", "energy_above_hull_meV_per_atom": 0, "band_gap_eV": 6.47, "magnetic_order": "none"}, "notes_on_the_results": {"notes": ["Spin–orbit coupling doesn't change the gap in r²SCAN on this structure, and so is taken not to change HSE06's."], "on_the_method": {"known_error": "In our tests on 19 crystals other than halides to which it gave over 6 eV, HSE06 missed the measured gap, mostly an edge of absorption, by 0.65 eV on average, and was usually too narrow."}}, "run_times": {"this_property": ["HSE06 single point with band energies (26 atoms, 18 k-points, bands at 5 k-points): 24 s on 16 vCPUs (AMD EPYC).", "r²SCAN+SOC single point with band energies (26 atoms, 32 k-points, with a search for the band edges over many further k-points): 23 s on 16 vCPUs (AMD EPYC).", "Together these used 13 vCPU-minutes.", "Of these, the runs added for a study of the band edges with spin–orbit coupling (methods run: r²SCAN+SOC) used 6.1 vCPU-minutes.", "A calculation may also rest on runs that weren't added for it."]}}